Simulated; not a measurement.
{"material": "I4₁md NbAs(001) on Fm-3m LaSe(100)", "family": "joints between two conductors", "design": {"substrate": "LaSe", "film": "NbAs", "fit": 1}, "method": "One abrupt interface between two stoichiometric slabs in vacuum, at 0 K, with the film strained to the substrate. Indices are on the axes of each space group's standard setting. Each crystal was relaxed beforehand in r²SCAN+rVV10 in VASP. The learned potential PET-MAD ranked its faces and endings, and with D3 chose the arrangement, and but for magnetic metals and some other magnets set the film's thinning and inner displacements and each slab's far face, which DFT holds as they are. On earlier builds of our DFT code (PAW, 480 eV, dipole correction), r²SCAN+rVV10 first relaxed up to 6 Å on each side of the interface, and the same atoms of each slab alone, for up to three pairs of endings. The reported pair is the one that then had the highest work of separation less the cost of its two cuts, which is the potential's less what the bare slabs gain in DFT. The (001) of NbAs is cut with its metal outermost. Wherever its bare slab's outer plane isn't yet wholly of As, the method starts that slab again with its outer bilayer slid and turned over, so that each Nb lies over an atom of As in the next bilayer, and each As over one of Nb. The film is then joined to the substrate again. PET-MAD, with D3, tries 48 placings of the two relaxed slabs as rigid bodies, and r²SCAN+rVV10 relaxes the best. That cell ends 1.02 J/m² below the first, so it's reported, and its positions from the learned potential are that placing's. In the reported joined cell, NbAs's outer plane is wholly of As. The other bare slab is the search's own, and may not be its lowest.", "check_against_measurements": {"summary": "The works were compared with published values for 30 pairs. The 6 pairs of solid elements, whose values rest on estimated surface energies, were 0.27 J/m² off (root mean square), but the 24 of a metal on a carbide, nitride or boride, mostly measured as liquid drops and then raised by 28% (the median by which the solid metals' calculated surface energies exceed their liquids' measured surface tensions), were 1.3 J/m² too high on average, and their differences hardly beat predicting none (1.15 against 1.26 J/m²). The work functions of 41 faces, nearly all of elements, were 0.31 eV off, and 0.11 eV too low on average. Works between other compounds, and the distance, are unchecked. About a fifth of the library was added after this comparison: most of its magnets, ordered alloys and semimetals, every crystal of over 24 atoms, and those with Pr, Nd or a noble gas.", "properties": {"work of separation": {"bar": "missed, with an error in a change of 1.18 J/m², against a bar of 0.45 and 1.44 for predicting no change", "least_change_taken_as_resolved": "1.45 J/m²"}, "contact potential": {"bar": "missed, with an error in a change of 0.41 eV, against a bar of 0.30 and 0.82 for predicting no change", "least_change_taken_as_resolved": "0.45 eV"}}}, "warnings": ["Nothing tests how far the two crystals would react in time, or whether this interface could be grown. Other faces, endings or oxygen contents can give very different values."], "caution": "Some of these results are doubtful; see the notes after them.", "substrate": {"formula": "LaSe", "space_group": "Fm-3m", "lattice_lengths_A": [6.083, 6.083, 6.083], "face": "(100)", "cells_in_the_ending": 1, "outer_planes_before_relaxing": "LaSe, LaSe at 3.0 Å", "on_the_relaxed_bare_face": "each element's outermost atom lies at a depth of 0.0 Å for Se and 0.3 Å for La", "bare_work_function_eV": 2.33}, "film": {"formula": "NbAs", "space_group": "I4_1md", "lattice_lengths_A": [3.454, 3.454, 11.718], "face": "(001)", "cells_in_the_ending": 1, "outer_planes_before_relaxing": "Nb, As at 1.0 Å, Nb at 2.9 Å", "on_the_relaxed_bare_face": "each element's outermost atom lies at a depth of 0.0 Å for As and 1.0 Å for Nb", "note": "The lattice lengths are the unstrained crystal's, and the bare levels the strained film's.", "bare_work_function_eV": 4.44}, "fit": "8 cells of NbAs(001) on 5 of LaSe(100), with [110] along [01-3], in 92.5 Å² and 104 atoms; the film is strained by −1.5% and −1.5% in the plane and +1.7% along its normal", "values": {"work_of_separation_J_per_m2": 1.35, "shortest_distance_across_A": 2.89, "contact_potential_eV": 2.11}, "standard_errors": {}, "definitions": {"work_of_separation_J_per_m2": "The energy to part the interface into two relaxed slabs, with the film still strained.", "shortest_distance_across_A": "The shortest distance between an atom of the substrate and one of the film.", "contact_potential_eV": "The film's work function less the substrate's, on the bare faces that join."}, "search": ["the learned potential PET-MAD, with D3's dispersion, relaxed 32 placings, and has a work of separation of 2.35 J/m² for the first joined cell, against its own bare slabs", "LaSe ends, before relaxing and in one cell of its face, in LaSe, LaSe at 3.0 Å", "NbAs ends, before relaxing and in one cell of its face, in Nb, As at 1.0 Å, Nb at 2.9 Å"], "other_endings": [], "bonding": "shortest distance across 2.89 Å (As–La, the film's atom first); contacts within 1.17 times their covalent radii and 0.7 Å of both atoms' shortest: As–La 11.9 per nm² at 2.89–3.43 Å, Nb–La 1.1 per nm² at 3.33 Å", "structure": {"cell_A": [[4.302, 8.603, 0.0], [-8.603, 4.302, 0.0], [0.0, 0.0, 35.84]], "symbols": "La Se La Se La Se La Se La Se La Se La Se La Se La Se La Se La Se La Se La Se La Se La Se La Se La Se La Se La Se La Se As Nb As Nb As Nb As Nb As Nb As Nb As Nb As Nb As Nb As Nb As Nb As Nb As Nb As Nb As Nb As Nb As Nb As Nb As Nb As Nb As Nb As Nb As Nb As Nb As Nb As Nb As Nb As Nb As Nb As Nb As Nb As Nb", "substrate_atoms": 40, "positions_from_the_learned_potential_A": [[-2.15, 6.46, 7.19], [-4.3, 4.31, 6.9], [-4.3, 4.3, 10.05], [-2.15, 6.46, 10.09], [-2.15, 6.46, 13.19], [-4.3, 4.3, 13.07], [-4.3, 4.3, 16.01], [-2.15, 6.46, 16.33], [-2.15, 10.76, 7.19], [-4.3, 8.61, 6.9], [-4.3, 8.61, 10.05], [-2.15, 10.76, 10.09], [-2.15, 10.76, 13.19], [-4.3, 8.61, 13.07], [-4.3, 8.61, 16.01], [-2.15, 10.76, 16.33], [-6.45, 6.46, 7.19], [-0.0, 0.01, 6.9], [-0.0, 0.0, 10.05], [-6.45, 6.46, 10.09], [-6.45, 6.46, 13.19], [-0.0, 0.0, 13.07], [-0.0, 0.0, 16.01], [-6.45, 6.46, 16.33], [2.15, 6.46, 7.19], [-0.0, 4.31, 6.9], [-0.0, 4.3, 10.05], [2.15, 6.46, 10.09], [2.15, 6.46, 13.19], [-0.0, 4.3, 13.07], [-0.0, 4.3, 16.01], [2.15, 6.46, 16.33], [-2.15, 2.16, 7.19], [-0.0, 8.61, 6.9], [-0.0, 8.61, 10.05], [-2.15, 2.15, 10.09], [-2.15, 2.15, 13.19], [-0.0, 8.61, 13.07], [-0.0, 8.61, 16.01], [-2.15, 2.15, 16.33], [-6.32, 5.17, 28.94], [0.14, 1.94, 27.98], [-6.86, 6.78, 25.98], [-7.93, 4.63, 24.98], [0.13, 1.94, 23.03], [-6.32, 5.17, 22.05], [-2.02, 3.02, 19.24], [-3.09, 11.62, 20.27], [-4.17, 9.47, 28.94], [2.29, 6.25, 27.98], [-4.71, 11.08, 25.98], [-5.78, 8.93, 24.98], [2.28, 6.24, 23.03], [-4.17, 9.47, 22.05], [1.21, 4.09, 19.24], [1.21, 9.47, 20.27], [-0.94, 10.55, 28.94], [-3.09, 11.62, 27.98], [-5.78, 3.55, 25.98], [-2.56, 10.01, 24.98], [-3.09, 11.62, 23.03], [-0.94, 10.54, 22.05], [3.36, 8.39, 19.24], [-2.02, 8.39, 20.27], [-2.02, 3.02, 28.94], [-4.17, 4.1, 27.98], [-2.56, 4.63, 25.98], [-3.63, 2.48, 24.98], [-4.17, 4.09, 23.03], [-2.02, 3.02, 22.05], [-6.32, 5.17, 19.24], [-5.24, 7.32, 20.27], [-3.09, 6.24, 28.94], [-5.24, 7.32, 27.98], [-3.63, 7.86, 25.98], [-4.71, 5.71, 24.98], [-5.24, 7.32, 23.03], [-3.09, 6.24, 22.05], [-3.09, 6.24, 19.24], [0.13, 1.94, 20.27], [0.13, 7.32, 28.94], [-2.01, 8.4, 27.98], [-0.4, 8.93, 25.98], [-1.48, 6.78, 24.98], [-2.02, 8.39, 23.03], [0.13, 7.32, 22.05], [0.13, 7.32, 19.24], [2.28, 6.24, 20.27], [3.36, 8.39, 28.94], [1.21, 9.47, 27.98], [-1.48, 1.4, 25.98], [1.75, 7.86, 24.98], [1.21, 9.47, 23.03], [3.36, 8.39, 22.05], [-0.94, 10.54, 19.24], [-0.94, 5.17, 20.27], [1.21, 4.09, 28.94], [-0.94, 5.17, 27.98], [0.67, 5.7, 25.98], [-0.41, 3.55, 24.98], [-0.94, 5.17, 23.03], [1.21, 4.09, 22.05], [-4.17, 9.47, 19.24], [-4.17, 4.09, 20.27]], "relaxed_positions_A": [[-2.15, 6.46, 7.19], [-4.3, 4.31, 6.9], [-4.3, 4.3, 10.05], [-2.15, 6.46, 10.09], [-2.15, 6.46, 13.07], [-4.31, 4.32, 13.19], [-4.29, 4.38, 16.97], [-2.13, 6.48, 15.99], [-2.15, 10.76, 7.19], [-4.3, 8.61, 6.9], [-4.3, 8.61, 10.05], [-2.15, 10.76, 10.09], [-2.15, 10.78, 13.08], [-4.3, 8.62, 13.22], [-4.3, 8.54, 16.57], [-2.19, 10.8, 16.02], [-6.45, 6.46, 7.19], [-0.0, 0.01, 6.9], [-0.0, 0.0, 10.05], [-6.45, 6.46, 10.09], [-6.45, 6.47, 13.07], [-0.01, 0.02, 13.23], [0.11, 0.09, 16.62], [-6.46, 6.52, 16.0], [2.15, 6.46, 7.19], [-0.0, 4.31, 6.9], [-0.0, 4.3, 10.05], [2.15, 6.46, 10.09], [2.15, 6.47, 13.13], [-0.0, 4.32, 13.23], [-0.09, 4.31, 16.67], [2.17, 6.48, 16.11], [-2.15, 2.16, 7.19], [-0.0, 8.61, 6.9], [-0.0, 8.61, 10.05], [-2.15, 2.15, 10.09], [-2.16, 2.17, 13.07], [-0.0, 8.62, 13.23], [-0.05, 8.71, 16.67], [-2.19, 2.16, 16.0], [-6.31, 5.13, 28.93], [0.15, 1.91, 27.96], [-6.85, 6.74, 25.96], [-7.92, 4.6, 24.96], [0.14, 1.91, 23.0], [-6.32, 5.13, 22.01], [-2.02, 3.03, 19.16], [-3.06, 11.59, 20.28], [-4.16, 9.44, 28.93], [2.3, 6.21, 27.96], [-4.7, 11.05, 25.96], [-5.77, 8.9, 24.96], [2.29, 6.21, 23.03], [-4.17, 9.43, 22.05], [1.26, 4.03, 19.22], [1.23, 9.44, 20.27], [-0.93, 10.51, 28.93], [-3.08, 11.59, 27.96], [-5.77, 3.52, 25.96], [-2.55, 9.97, 24.96], [-3.08, 11.58, 23.02], [-0.94, 10.5, 22.02], [3.33, 8.35, 19.28], [-2.0, 8.38, 20.22], [-2.01, 2.98, 28.93], [-4.16, 4.06, 27.96], [-2.55, 4.59, 25.96], [-3.62, 2.44, 24.96], [-4.16, 4.06, 23.02], [-2.0, 2.98, 22.03], [-6.34, 5.12, 19.12], [-5.24, 7.25, 20.26], [-3.08, 6.21, 28.93], [-5.23, 7.29, 27.96], [-3.62, 7.82, 25.96], [-4.7, 5.67, 24.96], [-5.25, 7.28, 23.01], [-3.09, 6.21, 22.03], [-3.1, 6.23, 19.17], [0.12, 1.93, 20.2], [0.14, 7.28, 28.93], [-2.0, 8.36, 27.96], [-0.39, 8.9, 25.96], [-1.47, 6.75, 24.96], [-2.01, 8.35, 23.01], [0.15, 7.29, 22.02], [0.12, 7.25, 19.19], [2.27, 6.2, 20.29], [3.37, 8.36, 28.93], [1.22, 9.44, 27.96], [-1.47, 1.37, 25.96], [1.76, 7.82, 24.96], [1.23, 9.44, 23.01], [3.38, 8.35, 22.05], [-0.88, 10.51, 19.14], [-0.97, 5.14, 20.26], [1.22, 4.06, 28.93], [-0.93, 5.14, 27.96], [0.68, 5.67, 25.96], [-0.39, 3.52, 24.96], [-0.94, 5.14, 23.01], [1.21, 4.06, 22.03], [-4.15, 9.48, 19.29], [-4.15, 4.05, 20.28]], "largest_force_eV_per_A": 0.075}, "notes_on_the_results": {"warnings": ["The joined cell has rearranged, moving an atom of Nb in NbAs by 2.1 Å, and another search could end elsewhere.", "Alone, the slab of NbAs has rearranged, moving an atom of Nb by 2.1 Å, much as in the joined cell. Its bare levels are that slab's, and the work is measured against it.", "The new slab is one more start, and not a search of the face's reconstructions, and the second joined cell is one more placing. A lower joined cell would have a higher work, and could have another line-up and dipole. The comparison with measurements had each search's own bare slabs and joined cell, so it doesn't test a work that is found this way."]}, "run_times": ["structure search with the learned potential PET-MAD and D3 (104 atoms): 152 s on 16 vCPUs (AMD EPYC).", "r²SCAN+rVV10 relaxation of a slab in our DFT code, 3 runs (40 to 104 atoms): 69 to 245 s each on 16 vCPUs (AMD EPYC, Intel Xeon).", "r²SCAN+rVV10 single point of a slab in our DFT code, 3 runs (40 to 104 atoms): 54 to 217 s each on 16 vCPUs (AMD EPYC, Intel Xeon).", "r²SCAN+rVV10 single point of a slab in our DFT code, 2 runs (104 atoms): 194 to 208 s each on 16 vCPUs (AMD EPYC).", "r²SCAN+rVV10 single point of a slab in our DFT code, 3 runs (40 to 64 atoms): 65 to 152 s each on 8 vCPUs (AMD EPYC, Intel Xeon).", "r²SCAN+rVV10 relaxation of a slab in our DFT code (64 atoms): 107 s on 8 vCPUs (AMD EPYC).", "search of a film's placings with the learned potential PET-MAD and D3 (104 atoms): 34 s on 16 vCPUs (Intel Xeon).", "r²SCAN+rVV10 relaxation of a slab in our DFT code (104 atoms): 370 s on 16 vCPUs (AMD EPYC)."]}